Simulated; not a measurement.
{"formula": "Zn2TeSe", "space_group": "R3m", "property": "point defect", "of": {"defect": "Te on Zn's site", "site": ["Zn", "3a", 0, 0, 0]}, "method": {"name": "r²SCAN+rVV10 supercell at one k-point, searched from several starting structures in PBEsol, corrected for its size, and set against HSE06's band edges", "program": "VASP 6.6.1, with our DFT code for the band edges and the permittivity, and pydefect 0.10.1 for the correction", "known_error": "This sort of defect wasn't checked systematically, but donors' levels deeper than 0.1 eV were 0.4 eV from measured ones on average, and anion vacancies' 0.6 eV; formation energies were 0.5 eV off for Schottky and Frenkel pairs, nearly all in halides, and a like calculation of neutral oxygen vacancies was 0.8 eV off."}, "notes": ["Charges from +4 to −2 were calculated, in a supercell of 48 atoms whose images lie 11.0 Å apart. There, at one mean-value k-point, away from Γ, VASP relaxed 29 defect structures with PBEsol, and then, with r²SCAN+rVV10, the best at each charge that the defect held. A relaxation stops, often at its first step in the second functional, once it is predicted to gain under 4 meV more in the first or 8 meV in the second, and that gain is counted. One that runs out of steps may have up to 50 meV left. The size correction (after Kumagai and Oba) uses a static permittivity of 10.0 to 10.2 by axis. Of two sites it is on the one that is lowest at a charge of +4, by 0.33 eV in PBEsol. Its other charges were started only there, and on another site its levels may differ.", "The remaining notes are on the crystal's structure and ground state.", "Without spin–orbit coupling, a narrow gap in r²SCAN+rVV10 of a compound of Sb, Te, Hg or Tl can be too wide as well as too narrow.", "With spin–orbit coupling a gap in r²SCAN+rVV10 is usually too narrow, so it needn't be nearer the real one than the gap without."], "caution": "Some of these results are doubtful; see the notes after them.", "structure": {"cell": {"a": 4.151, "c": 20.311}, "sites": [["Zn", "3a", 0, 0, 0], ["Zn", "3a", 0, 0, 0.4894], ["Te", "3a", 0, 0, 0.6189], ["Se", "3a", 0, 0, 0.1201]], "relaxed_in": "r²SCAN+rVV10", "starting_structure": "a calculated one from the Materials Project"}, "values": {"host_band_gap_eV": 1.55, "stable_charges": [2, 1, 0, -1, -2], "transition_levels": [{"charges": "+2/+1", "above_valence_band_eV": 0.21, "below_conduction_band_eV": 1.33}, {"charges": "+1/0", "above_valence_band_eV": 0.61, "below_conduction_band_eV": 0.93}, {"charges": "0/-1", "above_valence_band_eV": 0.99, "below_conduction_band_eV": 0.56}, {"charges": "-1/-2", "above_valence_band_eV": 1.14, "below_conduction_band_eV": 0.41}], "formation_energy_with_fermi_level_at_valence_band_top_eV": {"+2": 1.59, "+1": 1.81, "0": 2.42, "-1": 3.41, "-2": 4.55}, "formation_energy_with_fermi_level_in_mid_gap_eV": 2.42, "growth_for_these_energies": {"favours_the_defect": "most", "chemical_potentials_from_elements_at_0_K_eV": {"Te": 0.0, "Zn": -1.07}, "in_equilibrium_with": ["the phases into which the crystal would decompose, in its place", "elemental Te", "solid ZnTe from the Materials Project"]}, "opposite_growth": {"chemical_potentials_from_elements_at_0_K_eV": {"Te": -1.07, "Zn": 0.0}, "in_equilibrium_with": ["the phases into which the crystal would decompose, in its place", "elemental Zn", "solid ZnTe from the Materials Project"], "adds_to_formation_energy_eV": 2.14}, "unpaired_electrons": {"+2": 0, "+1": 1, "0": 0, "-1": 1, "-2": 0}, "capture_of_a_carrier": {"charge_before": 1, "captures": "electron", "zero_phonon_line_eV": 0.93, "relaxation_energy_eV": 0.37, "mean_phonon_energy_meV": 16, "huang_rhys_factor": 23.2, "classical_barrier_to_nonradiative_capture_eV": 0.22, "emission_peak_if_radiative_eV": 0.56, "emission_width_at_300_K_eV": 0.33}}, "ground_state": {"method": "r²SCAN+rVV10", "program": "our DFT code", "energy_above_hull_meV_per_atom": 31, "magnetic_order": "none"}, "notes_on_the_results": {"notes": ["Aligned by the mean electrostatic potential, HSE06's valence-band top lies 0.26 eV below r²SCAN+rVV10's, and its conduction-band bottom 0.26 eV above r²SCAN+rVV10's, whose gap is 1.02 eV with the supercell's settings. These values leave out spin–orbit coupling, which narrows the ground state's gap by 0.26 eV. Unless it is said below, a deep level stays put while those edges move, so its depth changes by that edge's shift.", "At a charge of +2, it has 3 Te at 2.85 Å and 1 Se at 2.90 Å, where Zn had 1 Se at 2.44 Å and 3 Te at 2.59 Å. At a charge of +1, with one unpaired electron and 78% of the atoms' spin on two Te, it has 1 Se at 2.79 Å and 3 Te at 2.83 to 3.24 Å, where Zn had 1 Se at 2.44 Å and 3 Te at 2.59 Å, and lies 0.8 Å off the site. At a charge of 0, it has 1 Se at 2.76 Å, 3 Te at 2.85 to 3.47 Å and 1 Zn at 2.94 Å, where Zn had 1 Se at 2.44 Å and 3 Te at 2.59 Å, and lies 1.1 Å off the site, and one Se atom has moved 0.8 Å away from the defect's site. At a charge of −1, with one unpaired electron and 63% of the atoms' spin on two Te, it has 1 Se at 2.57 Å, 1 Zn at 2.65 Å and 2 Te at 3.10 to 3.28 Å, where Zn had 1 Se at 2.44 Å and 3 Te at 2.59 Å (of which 1 Te is now 3.59 Å away), and lies 1.5 Å off the site, and one Se atom has moved 1.3 Å away from the defect's site. At a charge of −2, it has 1 Se at 2.54 Å, 2 Zn at 2.63 Å and 1 Te at 3.23 Å, where Zn had 1 Se at 2.44 Å and 3 Te at 2.59 Å (of which 2 Te are now 3.66 Å away), and lies 1.9 Å off the site, and one Se atom has moved 1.6 Å away from the defect's site, and one Se and one Te have formed a bond of 2.99 Å.", "These energies put the crystal 31 meV per atom above its competing phases of other formulas, so it is taken as level with them, which narrows the chemical potentials' range or fixes them.", "At a charge of +1 the defect can capture an electron from the conduction-band bottom, which frees 0.93 eV. The atoms then move, by 6.4 amu^½ Å in mass-weighted distance, and give 0.37 eV to phonons, so the emission peaks at 0.56 eV. Of that relaxation, 0.07 eV is the correction for the cell's size, mostly for the ions' polarisation beyond it. The motion and its forces are only those within the cell. By the forces that set off that motion, the phonons' mean energy is 16 meV, and so the Huang–Rhys factor is 23. That makes the band 0.18 eV wide at half its height in the cold, and 0.33 eV at 300 K. The two states' parabolas cross 0.22 eV up, which is the classical barrier to capture without light. Any error in HSE06's gap passes into these energies. Stiff modes rule the phonons' mean energy, so the Huang–Rhys factor is a lower bound. In our tests in GaN, this method's emission peaks were 0.15 to 0.9 eV too low.", "That near the valence-band top, and at so high a charge, (+2/+1) may not lie in the gap at all, given the error of the correction for the cell's size.", "The level (+2/+1) lies inside r²SCAN's own valence band, and would leave the gap if it moved with that edge to HSE06's. The charge −1 is stable by only 0.07 eV, which is within this method's error, so it may not be stable at all. Only the nearest neighbours are listed, so longer bonds may be left out.", "The remaining notes are on the crystal's structure and ground state.", "Another structure of this formula, one from Alexandria in space group I-42d, lies 17 meV per atom below the crystal."]}, "run_times": {"this_property": ["Our DFT code, r²SCAN single point, 2 runs (4 atoms): 4 s (108 k-points) and 7 s (392 k-points) on 4 vCPUs.", "Our DFT code, r²SCAN single point with band energies, 3 runs (4 atoms): from 5 s (108 k-points, bands at 68 k-points) to 9 s (108 k-points, bands at 3 k-points) on 4 vCPUs, summing to 19 s.", "Our DFT code, HSE06 single point (4 atoms, 196 k-points): 26 s on 16 vCPUs (Intel Xeon).", "Our DFT code, r²SCAN DFPT Γ-point phonons, permittivity and Born charges with their ground state (4 atoms, 256 k-points, 864-point k-mesh for the density and further k-points of its own for the field's response): 2.5 min on 4 vCPUs (Intel Xeon Platinum 8488C).", "pydefect, finite-size charge corrections, 28 runs: 2 to 3 s each on 4 vCPUs (AMD EPYC), summing to 65 s.", "Its runs, timed or not, include those on the perfect crystal, and any on an element, but not those behind its hull of competing phases."]}}